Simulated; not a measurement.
{"formula": "Cs2UCl4F2", "space_group": "P-1", "property": "band gap", "method": {"name": "HSE06, without phonons or spin–orbit coupling", "program": "dft", "known_error": "We have no test on such magnets, and in our tests on four magnetic dioxides of actinides HSE06 missed the measured gap by 0.3 eV on average."}, "notes": ["The least direct gap is taken within one spin.", "Spin–orbit coupling, which is left out, splits a partly filled f shell, and may change this gap markedly.", "Coordinates of k are in the reciprocal axes of the conventional cell.", "The remaining notes are on the crystal's structure and ground state.", "The ground state's moments on uranium are the spins alone, without the orbital moments that spin–orbit coupling brings. The real moments on uranium, and their order, may be quite different, or they may vanish.", "An order of f orbitals can distort a crystal far more here than it really does.", "r²SCAN+U can choose the wrong magnetic order, or give one to a crystal that really has none."], "caution": "The crystal's structure or ground state is in some doubt; see the notes after the results.", "values": {"band_gap_eV": 3.63, "gap_type": "indirect, but nearly direct", "valence_top_at": "zone-boundary point k = (0.5, 0, 0)", "conduction_bottom_at": "zone-boundary point k = (0, 0.5, 0.5)", "least_direct_gap_eV": 3.65, "least_direct_gap_at": "zone-boundary point k = (0.5, 0, 0)", "band_gap_with_spin_orbit_eV": null, "sizes_of_the_largest_moments_within_atomic_spheres_μB": {"U": 1.6}}, "structure": {"cell": {"a": 5.884, "b": 7.204, "c": 7.21, "alpha": 65.5, "beta": 82.41, "gamma": 81.15}, "sites": [["Cs", "2i", 0.321, 0.345, 0.3242], ["U", "1a", 0, 0, 0], ["Cl", "2i", 0.1982, 0.8562, 0.3562], ["Cl", "2i", 0.2111, 0.3453, 0.8438], ["F", "2i", 0.2676, 0.8376, 0.8892]], "relaxed_in": "r²SCAN+U (U = 1 eV on uranium)", "starting_structure": "a calculated one, made by putting other elements into a structure from the Materials Project or the Crystallography Open Database and relaxing it with the learned potential PET-OMat"}, "ground_state": {"method": "r²SCAN+U", "program": "dft", "energy_above_hull_meV_per_atom": 10, "band_gap_eV": 2.23, "band_gap_with_spin_orbit_eV": 2.02, "magnetic_order": "ferromagnetic", "kind_of_order_is_decided_in_this_method": false}, "notes_on_the_results": {"notes": ["Both edges belong to the majority spin.", "HSE06 with spin–orbit coupling isn't set up here for magnets. The change that the coupling makes in r²SCAN+U would leave a gap of 3.42 eV, but what it does to this partly filled shell there needn't hold in HSE06.", "The remaining notes are on the crystal's structure and ground state.", "The crystal's relaxation began in space group C2/m with 9 atoms in the primitive cell, and didn't keep that symmetry.", "The magnetic order is undecided, since the lowest states are too close to rank with confidence."]}, "run_times": {"this_property": ["HSE06 single point with band energies, 2 runs (9 atoms, 36 k-points, bands at 7 k-points, spin-polarised): 5.7 to 22 min each on 16 vCPUs.", "PBEsol+U single point, with its SCF unconverged (9 atoms, 12 k-points, spin-polarised): 27 s on 4 vCPUs (AMD EPYC).", "PBEsol+U single point, 2 runs (9 atoms, 12 k-points, spin-polarised): 10 to 73 s each on 4 vCPUs.", "PBEsol+U search for the lowest filling of the orbitals (9 atoms, 12 k-points, spin-polarised, light settings): 93 s on 4 vCPUs (AMD EPYC).", "Together these used 7.6 vCPU-hours."]}}